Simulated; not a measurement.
{"formula": "C12H10N10Zn", "space_group": "P-1", "property": "electric field gradients and quadrupole couplings", "method": {"name": "r²SCAN+rVV10", "program": "dft", "known_error": "In our tests on 74 crystals, 83 quadrupole couplings of various elements lay typically 10% from the measured ones, and within 25% four times in five, though small ones can be far off."}, "notes": ["The gradients are for atoms at rest. Vzz is the tensor's principal value of largest size. A coupling is the size of eQVzz/h, for the isotope's tabulated quadrupole moment Q (Stone, IAEA, INDC(NDS)-0833, 2021). A site's number counts its element's sites in the structure's order.", "Our tests had no ²H, and no ¹⁴N in a molecule. Where water or a CH₃, NH₃ or NH₄ group turns, a measured coupling is an average, and can be far smaller.", "The remaining notes are on the crystal's structure and ground state.", "r²SCAN makes azides too stable beside N₂. So an azide can seem stable though the real one would release energy by giving off N₂.", "In a crystal of molecules, the gap in r²SCAN+rVV10 was typically 35 to 45% narrower than by G₀W₀ in our tests."], "caution": "Some of these results are doubtful; see the notes after them.", "values": {"sites": {"Zn": {"Vzz_1e21_V_per_m2": -1.08, "asymmetry": 0.85, "isotope": "67Zn", "quadrupole_coupling_size_MHz": 3.19, "highest_NQR_line_MHz": 0.865}, "C1": {"Vzz_1e21_V_per_m2": 3.13, "asymmetry": 0.05}, "C2": {"Vzz_1e21_V_per_m2": 2.39, "asymmetry": 0.28}, "C3": {"Vzz_1e21_V_per_m2": -2.21, "asymmetry": 0.17}, "C4": {"Vzz_1e21_V_per_m2": 2.47, "asymmetry": 0.26}, "C5": {"Vzz_1e21_V_per_m2": -2.21, "asymmetry": 0.08}, "C6": {"Vzz_1e21_V_per_m2": -3.04, "asymmetry": 0.34}, "C7": {"Vzz_1e21_V_per_m2": -2.55, "asymmetry": 0.62}, "C8": {"Vzz_1e21_V_per_m2": -3.03, "asymmetry": 0.3}, "C9": {"Vzz_1e21_V_per_m2": -2.63, "asymmetry": 0.61}, "C10": {"Vzz_1e21_V_per_m2": 2.11, "asymmetry": 0.16}, "C11": {"Vzz_1e21_V_per_m2": -2.26, "asymmetry": 0.02}, "C12": {"Vzz_1e21_V_per_m2": -2.39, "asymmetry": 0.13}, "N1": {"Vzz_1e21_V_per_m2": 6.3, "asymmetry": 0.13, "Vzz_axis": "towards a neighbouring N", "isotope": "14N", "quadrupole_coupling_size_MHz": 3.11, "highest_NQR_line_MHz": 2.44}, "N2": {"Vzz_1e21_V_per_m2": -1.19, "asymmetry": 0.31, "Vzz_axis": "at 13° to its shortest bond (to N)", "isotope": "14N", "quadrupole_coupling_size_MHz": 0.589, "highest_NQR_line_MHz": 0.486}, "N3": {"Vzz_1e21_V_per_m2": -1.87, "asymmetry": 0.81, "Vzz_axis": "at 89° to its shortest bond (to N)", "isotope": "14N", "quadrupole_coupling_size_MHz": 0.923, "highest_NQR_line_MHz": 0.88}, "N4": {"Vzz_1e21_V_per_m2": -1.16, "asymmetry": 0.56, "Vzz_axis": "along b", "isotope": "14N", "quadrupole_coupling_size_MHz": 0.575, "highest_NQR_line_MHz": 0.512}, "N5": {"Vzz_1e21_V_per_m2": 6.71, "asymmetry": 0.16, "Vzz_axis": "towards a neighbouring N", "isotope": "14N", "quadrupole_coupling_size_MHz": 3.32, "highest_NQR_line_MHz": 2.62}, "N6": {"Vzz_1e21_V_per_m2": -4.51, "asymmetry": 0.6, "Vzz_axis": "at 52° to its shortest bond (to C)", "isotope": "14N", "quadrupole_coupling_size_MHz": 2.23, "highest_NQR_line_MHz": 2.0}, "N7": {"Vzz_1e21_V_per_m2": -4.75, "asymmetry": 0.16, "Vzz_axis": "at 90° to its shortest bond (to C)", "isotope": "14N", "quadrupole_coupling_size_MHz": 2.35, "highest_NQR_line_MHz": 1.86}, "N8": {"Vzz_1e21_V_per_m2": -2.17, "asymmetry": 0.9, "Vzz_axis": "at 90° to its shortest bond (to N)", "isotope": "14N", "quadrupole_coupling_size_MHz": 1.07, "highest_NQR_line_MHz": 1.05}, "N9": {"Vzz_1e21_V_per_m2": -4.61, "asymmetry": 0.18, "Vzz_axis": "at 90° to its shortest bond (to C)", "isotope": "14N", "quadrupole_coupling_size_MHz": 2.28, "highest_NQR_line_MHz": 1.81}, "N10": {"Vzz_1e21_V_per_m2": -4.66, "asymmetry": 0.56, "Vzz_axis": "at 53° to its shortest bond (to C)", "isotope": "14N", "quadrupole_coupling_size_MHz": 2.3, "highest_NQR_line_MHz": 2.05}, "H1": {"Vzz_1e21_V_per_m2": 2.84, "asymmetry": 0.05, "isotope": "2H", "quadrupole_coupling_size_MHz": 0.196, "highest_NQR_line_MHz": 0.15}, "H2": {"Vzz_1e21_V_per_m2": 2.83, "asymmetry": 0.08, "isotope": "2H", "quadrupole_coupling_size_MHz": 0.195, "highest_NQR_line_MHz": 0.15}, "H3": {"Vzz_1e21_V_per_m2": 2.69, "asymmetry": 0.13, "isotope": "2H", "quadrupole_coupling_size_MHz": 0.186, "highest_NQR_line_MHz": 0.146}, "H4": {"Vzz_1e21_V_per_m2": 2.96, "asymmetry": 0.11, "isotope": "2H", "quadrupole_coupling_size_MHz": 0.204, "highest_NQR_line_MHz": 0.159}, "H5": {"Vzz_1e21_V_per_m2": 2.81, "asymmetry": 0.07, "isotope": "2H", "quadrupole_coupling_size_MHz": 0.194, "highest_NQR_line_MHz": 0.149}, "H6": {"Vzz_1e21_V_per_m2": 2.86, "asymmetry": 0.09, "isotope": "2H", "quadrupole_coupling_size_MHz": 0.198, "highest_NQR_line_MHz": 0.153}, "H7": {"Vzz_1e21_V_per_m2": 2.95, "asymmetry": 0.11, "isotope": "2H", "quadrupole_coupling_size_MHz": 0.204, "highest_NQR_line_MHz": 0.158}, "H8": {"Vzz_1e21_V_per_m2": 2.73, "asymmetry": 0.13, "isotope": "2H", "quadrupole_coupling_size_MHz": 0.189, "highest_NQR_line_MHz": 0.148}, "H9": {"Vzz_1e21_V_per_m2": 2.75, "asymmetry": 0.11, "isotope": "2H", "quadrupole_coupling_size_MHz": 0.19, "highest_NQR_line_MHz": 0.148}, "H10": {"Vzz_1e21_V_per_m2": 2.97, "asymmetry": 0.07, "isotope": "2H", "quadrupole_coupling_size_MHz": 0.206, "highest_NQR_line_MHz": 0.158}}}, "structure": {"cell": {"a": 7.106, "b": 8.894, "c": 11.284, "alpha": 92.88, "beta": 104.25, "gamma": 100.29}, "sites": [["Zn", "2i", 0.2029, 0.3529, 0.2093], ["C", "2i", 0.1715, 0.24, 0.5243], ["C", "2i", 0.1803, 0.3262, 0.6321], ["C", "2i", 0.2366, 0.29, 0.9572], ["C", "2i", 0.2414, 0.1037, 0.5272], ["C", "2i", 0.25, 0.5345, 0.9931], ["C", "2i", 0.263, 0.275, 0.7441], ["C", "2i", 0.2683, 0.5111, 0.8766], ["C", "2i", 0.3244, 0.0558, 0.6403], ["C", "2i", 0.3259, 0.7908, 0.5592], ["C", "2i", 0.3382, 0.1412, 0.7497], ["C", "2i", 0.4362, 0.6845, 0.5995], ["C", "2i", 0.4525, 0.1149, 0.2666], ["N", "2i", 0.04, 0.7984, 0.7994], ["N", "2i", 0.1479, 0.86, 0.8944], ["N", "2i", 0.1957, 0.7854, 0.2516], ["N", "2i", 0.2139, 0.6641, 0.2783], ["N", "2i", 0.2337, 0.5418, 0.3134], ["N", "2i", 0.2297, 0.3953, 0.0421], ["N", "2i", 0.261, 0.3557, 0.8552], ["N", "2i", 0.2582, 0.9227, 0.9838], ["N", "2i", 0.3973, 0.9174, 0.6449], ["N", "2i", 0.426, 0.2553, 0.2922], ["H", "2i", 0.1054, 0.2774, 0.4365], ["H", "2i", 0.1172, 0.4287, 0.6295], ["H", "2i", 0.2225, 0.1681, 0.9655], ["H", "2i", 0.2054, 0.7892, 0.4799], ["H", "2i", 0.2323, 0.0368, 0.4422], ["H", "2i", 0.251, 0.6405, 0.0443], ["H", "2i", 0.2877, 0.5894, 0.8088], ["H", "2i", 0.3654, 0.0343, 0.1897], ["H", "2i", 0.4042, 0.1032, 0.8375], ["H", "2i", 0.428, 0.5711, 0.558]], "relaxed_in": "r²SCAN+rVV10", "starting_structure": "a measured one from the Crystallography Open Database"}, "ground_state": {"method": "r²SCAN+rVV10", "program": "dft", "energy_above_hull_meV_per_atom": 275, "magnetic_order": "none"}, "notes_on_the_results": {"notes": ["By Löwdin's projections, N1's p orbital along the axis of Vzz holds 1.18 electrons, and the two across it 1.43 each on average; N5's p orbital along the axis of Vzz holds 1.18 electrons, and the two across it 1.45 each on average; N7's p orbital along the axis of Vzz holds 1.45 electrons, and the two across it 1.20 each on average. These counts move charge from anions to cations, so they compare only between sites with like neighbours, and to about 0.03 electron. In our tests such counts followed large changes of a gradient, but not always those of about 10%.", "Where the asymmetry is near 1, Vzz's sign and axis say little.", "The remaining notes are on the crystal's structure and ground state.", "Its volume ends 6% smaller than in the measured structure from which it began. The calculation leaves out thermal and zero-point expansion."]}, "run_times": {"this_property": ["r²SCAN+rVV10 single point with electric field gradients (66 atoms, 72 k-points): 34 s on 16 vCPUs (AMD EPYC).", "r²SCAN+rVV10 single point (66 atoms, 72 k-points): 91 s on 16 vCPUs (Intel Xeon).", "Together these used 33 vCPU-minutes."]}}